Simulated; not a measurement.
{"formula": "Ba6Y2Ti4O17", "space_group": "P6_3/mmc", "property": "surface energy and band edges", "of": {"face": "(1 0 -1 1)", "terminations": ["half a plane of O, with YTi at 0.15 Å beneath it as cut", "half a plane of O, with BaO at 0.36 Å beneath it as cut"]}, "method": {"name": "r²SCAN on a slab", "program": "dft"}, "notes": ["The cut leaves half of one plane on each side, and a face that ends in a whole plane can have very different values.", "The slab's two sides differ, so its energy and stress are their means, and any pair of numbers is in the order of the terminations.", "The slab is bare and stoichiometric. A learned potential (PET-OMat) chose its cut.", "The remaining notes are on the crystal's structure and ground state.", "In a wide-gap oxide of Ti, V, Nb, Ta, Mo or W, the gap in r²SCAN is typically 0 to 15% below the measured edge of absorption, by our tests."], "caution": "Some of these results are doubtful; see the notes after them.", "structure": {"cell": {"a": 5.934, "c": 29.719}, "sites": [["Ba", "2a", 0, 0, 0], ["Ba", "2b", 0, 0, 0.25], ["Ba", "4f", "1/3", "2/3", 0.0897], ["Ba", "4f", "1/3", "2/3", 0.6843], ["Y", "4e", 0, 0, 0.1268], ["Ti", "4f", "1/3", "2/3", 0.2039], ["Ti", "4f", "1/3", "2/3", 0.5543], ["O", "4f", "1/3", "2/3", 0.005], ["O", "6h", 0.4819, 0.9638, 0.25], ["O", "12k", 0.1681, 0.3362, 0.5772], ["O", "12k", 0.1757, 0.3514, 0.1698]], "relaxed_in": "r²SCAN", "starting_structure": "a measured one from the Crystallography Open Database", "slab": {"atoms": 232, "thickness_A": 20.3, "surface_cell": {"a": 5.93, "b": 30.31, "gamma": 84.4}}}, "values": {"mean_surface_energy_J_per_m2": null, "ionisation_energy_eV": null, "electron_affinity_eV": null}, "ground_state": {"method": "r²SCAN", "program": "dft", "energy_above_hull_meV_per_atom": 0, "magnetic_order": "none"}, "notes_on_the_results": {"notes": ["As cut, the slab has an electric field inside, from a polar cut or from charge that passes between its sides, and it wasn't relaxed. Another termination of this face needn't have one. Such a field tilts a slab's levels, and makes its energy depend on its thickness. So its figures are unreliable, and none is given as a value.", "The cut breaks 17.3 Ba–O (2.72 to 3.00 Å), 3.4 Y–O (2.21 to 2.27 Å) and 2.2 Ti–O (1.83 to 1.91 Å) bonds per nm², besides 5.0 Ba–O (3.43 to 3.61 Å) contacts, for the two new faces together."], "on_the_method": {"known_error": "None applies, since it gives no value."}}, "run_times": {"this_property": ["The learned potential PET-OMat, first guess at the structure, which DFT may not use (58 atoms): 12 s on 4 vCPUs (AMD EPYC).", "The learned potential PET-OMat, screening and relaxations of candidate slabs, 6 runs: from 8 s (at most 128 atoms) to 9.3 min (at most 200 atoms, 4 faces) on 16 vCPUs, summing to 32 min.", "r²SCAN single point, 17 runs: from 24 s (116 atoms, 8 k-points) to 27 min (174 atoms, 20 k-points, cell with vacuum) on 16 vCPUs (Intel Xeon), summing to 1.7 h.", "r²SCAN single point, 5 runs (cell with vacuum): from 20 min to 42 min (both of those: 232 atoms, 20 k-points) on 32 vCPUs (Intel Xeon), summing to 2.4 h.", "r²SCAN single point, 2 runs (58 atoms, 20 k-points): 71 to 85 s each on 4 vCPUs (Intel Xeon).", "r²SCAN relaxation in a fixed cell, 6 runs (cell with vacuum): from 1.7 min (116 atoms, 3 k-points, 9 steps) to 23 min (174 atoms, 14 k-points, 7 steps) on 16 vCPUs (Intel Xeon), summing to 40 min.", "r²SCAN relaxation in a fixed cell (232 atoms, 14 k-points, cell with vacuum, 11 steps): 31 min on 32 vCPUs (Intel Xeon).", "r²SCAN single point with band energies, 2 runs (174 atoms, 5 k-points, bands at 13 k-points, cell with vacuum): 4.2 to 5.4 min each on 16 vCPUs (Intel Xeon).", "r²SCAN single point with band energies (58 atoms, 16 k-points, bands at 1 k-point): 34 s on 4 vCPUs (Intel Xeon).", "r²SCAN single point with band energies (232 atoms, 20 k-points, bands at 12 k-points, cell with vacuum): 47 min on 32 vCPUs (Intel Xeon).", "HSE06 single point (58 atoms, 16 k-points): 74 s on 32 vCPUs (Intel Xeon).", "HSE06 single point, 2 runs (116 atoms, 3 k-points, cell with vacuum): 4.9 to 10 min each on 16 vCPUs (Intel Xeon).", "Together these used 171 vCPU-hours.", "These runs were for 6 cuts of its faces together."]}}